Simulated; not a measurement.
{"formula": "TbGa2", "space_group": "P6/mmm", "property": "barrier to an atom's migration", "of": {"atom": "Ga", "mechanism": "interstitial", "path": "the easiest that leads in all three directions"}, "method": {"name": "r²SCAN in a supercell, on paths from nudged elastic bands in the learned potential PET-OMat", "program": "Our DFT code, with UPET 0.3.1 and ASE 3.30 for the paths", "known_error": ""}, "notes": ["The barrier is the least energy, above the lowest form of one isolated interstitial, at which the hops that were found join into one network in three directions. The energy to make the interstitial, its binding to other defects, and zero-point motion are left out.", "The supercell has 54 atoms and repeats every 11.0 Å, with the crystal's lattice held. The interstitial is neutral, since the crystal is a metal.", "The potential's own figures, the hops' lengths and the size corrections come from structures that the learned potential PET-OMat relaxed and DFT didn't. The potential was trained on PBE.", "Each energy has its own size correction, for the strain between the defect and its periodic copies, which the potential finds in a cell of 324 atoms.", "The search follows a limited number of forms and hops, and can miss a lower path.", "Fixed settings of the search for hops, unless a run says otherwise: BFGS relaxes the defect's forms to 0.015 eV/Å or for 150 steps, whichever comes first. Each hop is first relaxed halfway along, in up to 5 of the roomiest ways past the atoms in between. Only hops that may bear on a barrier, and a few more, get a band, by one of those ways. Another way gets one only if its middle lies below that band's top, so a lower way can be missed. A band starts with 5 to 9 images between its ends, and has springs of 1 eV/Å² and the improved tangent. FIRE moves it to 0.3 eV/Å or for 25 steps, and then, with its top image climbing and looser limits for the others, to 0.04 eV/Å or for 80 steps. A band that passes a resting place is split there. A top image that hasn't settled is then moved on its own, by BFGS. A hop is given up if its ends relax to other places, if over 0.12 eV/Å is left on its top image, or if an atom jumps over 2.2 Å between images. In a larger cell BFGS relaxes each form and saddle to 0.01 eV/Å or for 110 steps, with a saddle kept from moving along its unstable mode, or along its band if none is found. It counts as lost there if its fastest atom's distance to one of its 4 nearest neighbours changes by over 0.3 Å. Any band still running 120 minutes into the search is stopped, and so is any relaxation at 180 minutes.", "Fixed settings of the denser bands in PET-OMat: up to 12 hops that still have no saddle, and may decide the easiest path or the barrier that was asked for, get such bands from two starts, and keep the lower. Those have 7 to 35 images between their ends, whatever number the run has set, and springs of 5 eV/Å². FIRE moves them whole for up to 250 steps, and only then do their top images climb, by BFGS. They are given up 220 minutes into the search, and in this potential the search's other two limits on time are 180 minutes longer than usual.", "Fixed settings of DFT's correction of a hop: it takes up to 10 quasi-Newton steps, which start from the potential's force constants and move no atom over 0.2 Å. They end once the next is predicted to change the energy by under 0.02 eV, or 0.06 after the last that is allowed, and that change is added. A saddle whose first forces reach 0.15 eV/Å (rms) is also tested by a step off it, if any step is left.", "The remaining notes are on the crystal's structure and ground state.", "Tb is calculated as trivalent, with its 4f electrons held in the core, so their moment and levels are left out. Its PAW file is pslibrary's, regenerated with an added f projector that was set by agreement with VASP."], "caution": "Some of these results are doubtful; see the notes after them.", "values": {"barrier_in_all_three_directions_eV": 0.94, "hops_calculated_in_DFT": [{"between": "two like forms of the interstitial", "atoms_move_by_Å": [2.41, 1.32, 1.31], "saddle_above_the_lowest_form_eV": 0.94}, {"between": "two like forms of the interstitial", "atoms_move_by_Å": [2.84, 1.31, 1.31], "saddle_above_the_lowest_form_eV": 1.02}], "neighbours_of_the_atom_that_moves_farthest": {"at_the_limiting_saddle": "4 Ga at 2.55 to 2.59 Å and 2 Tb at 2.64 Å", "nearest_other_atom_there": "Tb at 3.55 Å"}, "size_correction_in_the_barrier_eV": 0.05, "by_the_learned_potential_alone": {"barrier_in_all_three_directions_eV": 0.99, "energies_along_the_limiting_hop_without_size_correction_eV": [0.0, 0.2, 0.64, 0.94, 0.65, 0.22, 0.01], "limiting_hop_bows_by_Å": 0.7}}, "structure": {"cell": {"a": 4.178, "c": 4.134}, "sites": [["Tb", "1a", 0, 0, 0], ["Ga", "2d", "1/3", "2/3", 0.5]], "relaxed_in": "r²SCAN", "starting_structure": "a measured one from the Crystallography Open Database"}, "ground_state": {"method": "r²SCAN", "program": "our DFT code", "energy_above_hull_meV_per_atom": 0, "magnetic_order_without_4f_moments": "none"}, "notes_on_the_results": {"notes": ["As the potential relaxes it, without DFT, the interstitial is a pair of Ga atoms 2.63 Å apart, in place of one on a site of Ga.", "The path also needs 1 other kind of hop, with a lower saddle, which this calculation left to the potential.", "On the potential's interstitial and saddle, r²SCAN found forces of 0.07 eV/Å (rms). Relaxing them in r²SCAN moved atoms by up to 0.13 Å. That took 1 step for the interstitial and 1 step for the saddle.", "Of 4 candidate hops, the potential has a finished band for 3. With no correction for the cell's size, it has the limiting hop's top at 0.94 eV. The lowest hop that this calculation left to the potential is one in which 3 atoms move together, by 1.50, 1.32 and 1.31 Å, with its top at 0.26 eV. Those with no finished band include one in which 4 atoms move, by 2.75, 2.75, 1.31 and 1.31 Å, whose roughly relaxed middle lies at 2.49 eV.", "The easiest path, which crosses the crystal along c, takes 0.41 eV, by a calculation that rests partly on structures which only the potential relaxed.", "To the potential this lattice is squeezed, with a mean pressure of 1.6 GPa, which can shift its own values.", "In the supercell the potential has 0.26 eV for the saddle that limits its own easiest path, and on the same structures, with no atom moved, a second potential, MACE-MPA-0, has 0.23 eV."]}, "run_times": {"this_property": ["The learned potential PET-OMat, relaxations and nudged elastic bands for an interstitial's hops, then single points of the smaller cell in MACE-MPA-0 (55 atoms, at least 3 paths, minima and saddles relaxed again with 325 atoms): 3.1 min on 16 vCPUs (AMD EPYC).", "The learned potential PET-OMat, finite-difference Hessian to precondition DFT's steps, 3 runs (55 atoms): 20 to 45 s each on 4 vCPUs, summing to 86 s.", "Our DFT code, r²SCAN single point, 6 runs (55 atoms, 4×4×4 k-mesh): 48 s to 2.5 min each on 16 vCPUs, summing to 9.5 min.", "Together these used 3.5 vCPU-hours."]}}